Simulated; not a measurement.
{"formula": "Y6In2Al", "space_group": "P-62m", "property": "electric field gradients and quadrupole couplings", "method": {"name": "r²SCAN", "program": "dft", "known_error": "In our tests on 74 crystals, none a known magnet or with a U, 83 quadrupole couplings lay typically 10% from the measured ones, but small ones can be far off, and in four salts with nearly degenerate d orbitals Fe's Mössbauer splittings were mostly 1.6 to 3 times too large."}, "notes": ["The gradients are for atoms at rest. Vzz is the tensor's principal value of largest size. A coupling is the size of eQVzz/h, for the isotope's tabulated quadrupole moment Q (Stone, IAEA, INDC(NDS)-0833, 2021). A site's number counts its element's sites in the structure's order.", "Spin–orbit coupling is left out, which can move the gradients at and beside In. In our tests it moved some heavy elements' by next to nothing, and Bi's in Bi₂Se₃ by over half.", "The gradients are those of the magnetic state, whose order, uneven filling of the orbitals or slight distortion can give a site a gradient or an asymmetry that the structure's symmetry forbids. Where it makes a site's atoms differ, the largest is given. An NQR line leaves out the hyperfine field of that order, which would split it.", "The remaining notes are on the crystal's structure and ground state.", "r²SCAN can give a metal moments that are too large, or that the real one lacks, and can choose the wrong order."], "caution": "Some of these results are doubtful; see the notes after them.", "values": {"sites": {"Y1": {"Vzz_1e21_V_per_m2": -2.86, "asymmetry": 0.11}, "Y2": {"Vzz_1e21_V_per_m2": -2.92, "asymmetry": 0.56}, "In": {"Vzz_1e21_V_per_m2": 17.1, "asymmetry": 0.0, "isotope": "115In", "quadrupole_coupling_size_MHz": 320, "highest_NQR_line_MHz": 53.3}, "Al": {"Vzz_1e21_V_per_m2": 0.54, "asymmetry": 0.0, "Vzz_axis": "along c", "isotope": "27Al", "quadrupole_coupling_size_MHz": 1.93, "highest_NQR_line_MHz": 0.579}}}, "structure": {"cell": {"a": 8.633, "c": 4.038}, "sites": [["Y", "3f", 0.259, 0, 0], ["Y", "3g", 0.6033, 0, 0.5], ["In", "2c", "1/3", "2/3", 0], ["Al", "1b", 0, 0, 0.5]], "relaxed_in": "r²SCAN", "starting_structure": "a calculated one from the Alexandria database"}, "ground_state": {"method": "r²SCAN", "program": "dft", "energy_above_hull_meV_per_atom": 8, "magnetic_order": "ferromagnetic"}, "notes_on_the_results": {"notes": ["At Al, a coarser mesh of k-points changes the gradient by 8%.", "By Löwdin's projections, Al's p orbital along the axis of Vzz holds 0.84 electrons, and the two across it 0.96 each on average. These counts move charge from anions to cations, so they compare only between sites with like neighbours, and to about 0.03 electron. In our tests an imbalance of under 0.2 electron followed the gradient poorly.", "At Y1, Y2 and In, a coarser mesh of k-points may change the gradient by up to a quarter, or by 0.04 × 10²¹ V/m² where it is small."]}, "run_times": {"this_property": ["r²SCAN single point with electric field gradients, 2 runs (9 atoms, spin-polarised): 62 s (1,024 k-points) and 70 s (2,000 k-points) on 16 vCPUs (AMD EPYC).", "r²SCAN single point (9 atoms, 432 k-points, spin-polarised): 1.8 min on 4 vCPUs (AMD EPYC).", "Together these used 42 vCPU-minutes."]}}